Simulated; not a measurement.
{"formula": "La2AgAl4Si3", "space_group": "P-4m2", "property": "Bader charges", "method": {"name": "r²SCAN, with Bader's analysis of the density", "program": "our DFT code", "known_error": "In our tests on over 100 crystals, our DFT code's and VASP's mean charges of an element differed by 0.01 e in the median, and by about 0.3 e at most, in perchlorates, where our DFT code's match a calculation with all the electrons."}, "notes": ["Sites are numbered by element in the order of the structure's list, and are given only where an element's atoms differ by 0.05 e or more.", "A Bader charge is not an oxidation state: in a salt it's usually smaller, and in an alloy it also counts how the atoms share the space.", "Our own script averages the atoms' charges, and gives any maximum of the density on a bond between two like atoms of a non-metal or metalloid to those atoms.", "Electrons between the atoms, as in an electride, count as an atom's unless the density has a maximum there."], "values": {"mean_charges_e": {"La": 1.34, "Ag": -1.3, "Al": 1.31, "Si": -2.21}, "charges_of_unlike_sites_e": {"Al1": 1.44, "Al2": 1.45, "Al3": 1.18, "Si1": -1.58, "Si2": -2.52}, "mean_basin_volumes_Å3": {"La": 22.9, "Ag": 23.8, "Al": 10.6, "Si": 29.0}}, "structure": {"cell": {"a": 4.271, "c": 10.898}, "sites": [["La", "2g", 0, 0.5, 0.2486], ["Ag", "1a", 0, 0, 0], ["Al", "1c", 0.5, 0.5, 0.5], ["Al", "1d", 0, 0, 0.5], ["Al", "2g", 0, 0.5, 0.868], ["Si", "1b", 0.5, 0.5, 0], ["Si", "2g", 0, 0.5, 0.6341]], "relaxed_in": "r²SCAN", "starting_structure": "a calculated one from the Alexandria database"}, "ground_state": {"method": "r²SCAN", "program": "our DFT code", "energy_above_hull_meV_per_atom": 113, "magnetic_order": "none"}, "run_times": {"this_property": ["Our DFT code, r²SCAN single point with Bader charges (10 atoms, 432 k-points): 44 s on 4 vCPUs (Intel Xeon)."]}}